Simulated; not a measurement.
{"formula": "AlSnSbO6", "space_group": "P-31c", "property": "point defect", "of": {"defect": "Mg on Al's site"}, "method": {"name": "DD-RSH-CAM supercell at one k-point, with the atoms held where r²SCAN left them after a search in PBEsol, and corrected for its size", "program": "VASP 6.6.1, with our DFT code for the band gap and the permittivities, and pydefect 0.10.1 for the correction", "known_error": "Four deep acceptors' levels were 0.4 to 1.2 eV deeper than measured."}, "notes": ["Charges from +1 to −1 were calculated, in a supercell of 72 atoms whose images lie 10.0 Å apart. There, at one mean-value k-point, away from Γ, VASP relaxed eight defect structures with PBEsol, and then, with r²SCAN, the best at each charge that the defect held. A relaxation stops, often at its first step in the second functional, once it is predicted to gain under 4 meV more in the first or 8 meV in the second, and that gain is counted. One that runs out of steps may have up to 50 meV left. The size correction (after Kumagai and Oba) uses a static permittivity of 10.7 to 12.3 by axis.", "VASP then ran DD-RSH-CAM on four of the defect's structures and on the perfect cell, with the atoms held. Those are the states that were stable in r²SCAN or might become so, and the hybrid hasn't tested any other charge. The valence-band top is the perfect cell's highest level, moved by r²SCAN's step from its k-point to the true top, and the gap of 5.0 eV is DD-RSH-CAM's by our DFT code. These values leave out spin–orbit coupling, which hardly changes the ground state's gap. DD-RSH-CAM's share of exact exchange falls from 100% at short range to 26% at long range, which is the inverse of the crystal's electronic permittivity, and is half way between at 0.3 Å.", "Only the nearest neighbours are listed, so longer bonds may be left out.", "In our tests on nine oxides of Zn, Cd or main-group metals, DD-RSH-CAM's gap was always wider than the measured one, by 0.7 eV on average. So this gap may be too wide, and levels may lie nearer one edge or both than is given.", "The remaining notes are on the crystal's structure and ground state.", "The gap in r²SCAN is typically 20 to 30% too narrow, by our tests."], "caution": "Some of these results are doubtful; see the notes after them.", "structure": {"cell": {"a": 4.997, "c": 8.867}, "sites": [["Al", "2c", "1/3", "2/3", 0.25], ["Sn", "2b", 0, 0, 0], ["Sb", "2d", "2/3", "1/3", 0.25], ["O", "12i", 0.0113, 0.3521, 0.1323]], "relaxed_in": "r²SCAN", "starting_structure": "a calculated one from the Alexandria database"}, "values": {"host_band_gap_eV": 4.97, "stable_charges": [0, -1], "further_charges_may_be_stable": true, "transition_levels": [{"charges": "0/-1", "above_valence_band_eV": 2.03, "below_conduction_band_eV": 2.95}]}, "ground_state": {"method": "r²SCAN", "program": "our DFT code", "energy_above_hull_meV_per_atom": 42, "magnetic_order": "none"}, "notes_on_the_results": {"notes": ["As the Fermi level rises through the gap, the defect's charge goes from 0 to −1. (0/−1) lies 2.03 eV above the valence-band top and 2.95 eV below the conduction-band bottom. No positive state was found to be stable in the gap (but no starting structure put a second hole into the first one's distortion).", "Counting from the valence-band top, the study from r²SCAN's energies, in HSE06's gap of 3.6 eV, has (0/−1) at 1.27 eV. That puts (0/−1) 2.29 eV below HSE06's conduction-band bottom. That study's energy at a charge of 0 isn't plain r²SCAN's, whose self-interaction tends to spread a carrier. The trapped hole's energy is taken from its orbital, as calculated in the same structure without that carrier.", "At a charge of −1, it has 6 O at 2.00 Å, where Al had 6 O at 1.90 Å. At a charge of 0, with one unpaired electron and 78% of the atoms' spin on one O, it has 6 O at 1.96 to 2.06 Å, where Al had 6 O at 1.90 Å.", "At a charge of 0, DD-RSH-CAM leaves a force of 1.3 eV/Å, net of any in the perfect cell, on an atom, so that state might gain up to some tenths of an eV by relaxing. With self-interaction taken out, the study in r²SCAN traps a hole 1.27 eV from the valence-band top, at a charge of 0. Methods can differ by half an eV or more on such a carrier, even on one structure."]}, "run_times": {"this_property": ["Our DFT code, r²SCAN DFPT permittivity and Born charges with their ground state (18 atoms, 75 k-points, further k-points of its own for the field's response): 17 s on 16 vCPUs (AMD EPYC).", "Our DFT code, RPA@r²SCAN dielectric matrix at one q-point with its ground state (18 atoms, 4 k-points, 800 empty bands, 150 eV screening cutoff): 14 s on 16 vCPUs (Intel Xeon).", "Our DFT code, DD-RSH-CAM single point (18 atoms, 75 k-points): 48 s on 16 vCPUs (Intel Xeon).", "Our DFT code, DD-RSH-CAM's screened stand-in single point with band energies (18 atoms, 75 k-points, bands at 1 k-point): 55 s on 16 vCPUs (Intel Xeon).", "Our DFT code, r²SCAN single point (18 atoms, 75 k-points): 11 s on 4 vCPUs (Intel Xeon).", "Our DFT code, HSE06 single point with band energies (18 atoms, 75 k-points, bands at 1 k-point): 76 s on 16 vCPUs (Intel Xeon).", "Our DFT code, r²SCAN single point with band energies (18 atoms, 144 k-points, bands at 4 k-points): 13 s on 4 vCPUs (Intel Xeon).", "Our DFT code, r²SCAN DFPT Γ-point phonons, permittivity and Born charges with their ground state (18 atoms, 75 k-points, further k-points of its own for the field's response): 55 s on 16 vCPUs (Intel Xeon).", "pydefect, finite-size charge corrections, 15 runs: 1 to 2 s each on 4 vCPUs, summing to 29 s.", "Its runs, timed or not, include those on the perfect crystal, and the semilocal search for the defect's structures."]}}